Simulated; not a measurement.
{"formula": "Hg3Se2F2", "space_group": "I2_13", "property": "electric field gradients and quadrupole couplings", "method": {"name": "r²SCAN", "program": "dft", "known_error": "These runs use's own PAW data, which differ from the ground state's."}, "notes": ["The gradients are for atoms at rest. Vzz is the tensor's principal value of largest size. A coupling is the size of eQVzz/h, for the isotope's tabulated quadrupole moment Q (Stone, IAEA, INDC(NDS)-0833, 2021).", "Spin–orbit coupling is left out, which can move the gradients at and beside Hg. In our tests it moved some heavy elements' by next to nothing, and Bi's in Bi₂Se₃ by over half.", "We haven't compared a gradient at Hg with measurement, so the known error doesn't cover it.", "The remaining notes are on the crystal's structure and ground state.", "The gap in r²SCAN is typically 20 to 30% too narrow, by our tests."], "structure": {"cell": {"a": 8.449}, "sites": [["Hg", "12b", 0.3348, 0, 0.25], ["Se", "8a", 0.2911, 0.2911, 0.2911], ["F", "8a", 0.015, 0.015, 0.015]], "relaxed_in": "r²SCAN", "starting_structure": "a calculated one from the Materials Project"}, "values": {"sites": {"Hg": {"Vzz_1e21_V_per_m2": -50.6, "asymmetry": 0.3, "Vzz_axis": "towards a neighbouring Se", "isotope": "201Hg", "quadrupole_coupling_size_MHz": 473, "highest_NQR_line_MHz": 240}, "Se": {"Vzz_1e21_V_per_m2": -4.37, "asymmetry": 0.0}, "F": {"Vzz_1e21_V_per_m2": -3.57, "asymmetry": 0.0}}}, "ground_state": {"method": "r²SCAN", "program": "dft", "energy_above_hull_meV_per_atom": 0, "magnetic_order": "none"}, "run_times": {"this_property": ["r²SCAN single point with electric field gradients (14 atoms, 5×5×5 k-mesh): 23 s on 4 vCPUs (Intel Xeon)."]}}